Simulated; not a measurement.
{"formula": "SrMnP2O7", "space_group": "P2_1/c", "property": "phonon spectrum", "method": {"name": "harmonic phonons by finite displacements in r²SCAN+U", "program": "The DFT code for the forces and phonopy 4.13 for the interpolation, with our own scripts for the force constants and sums", "known_error": "In our tests of r²SCAN on magnetic insulators, mostly with a U, the highest optical frequency at Γ, without any longitudinal shift, was typically 1% from the measured one and at worst 35% (17 crystals), and the entropy, which lacks the spins' part, up to 22% too low (4)."}, "notes": ["The force constants are from frozen waves at 8 distinct wavevectors, on a superlattice that is at least 10 Å across.", "The LO–TO splitting is from Born charges and ε∞ found by perturbation theory with PBEsol+U, on the crystal as relaxed in PBEsol+U, with a U of 3.9 eV on Mn, so the longitudinal modes and the highest frequency are less sure than the rest.", "The optical frequencies at Γ are without the shift of the longitudinal modes.", "The sums over the modes are given whether or not the crystal survives to each temperature, and leave out anharmonicity, thermal expansion and the spins' part.", "An instability between the calculated wavevectors could be missed, as could a weak one to a uniform strain.", "The Debye temperature is that of a Debye spectrum with the same mean frequency, and can lie far from the usual one, which rests on the sound waves.", "The dispersion's lines are in the reciprocal axes of the conventional cell, and run from Γ up to the wave that doubles the primitive cell. A point with * is interpolated, which is least sure for the lowest branches, and can make a real mode imaginary. At ζ = 0 the longitudinal modes have their shift for that direction. Only the lowest and the highest modes are listed, and … stands for the rest.", "Wavevectors q are in the reciprocal axes of the conventional cell.", "The remaining notes are on the crystal's structure and ground state.", "In our tests on oxides of divalent Mn or Ni, the gap in r²SCAN with a U was mostly too narrow, by up to 1.8 eV.", "r²SCAN+U can choose the wrong magnetic order, or give one to a crystal that really has none."], "structure": {"cell": {"a": 5.389, "b": 8.413, "c": 13.901, "beta": 113.06}, "sites": [["Sr", "4e", 0.0607, 0.1666, 0.2747], ["Mn", "4e", 0.4252, 0.1474, 0.6019], ["P", "4e", 0.212, 0.7065, 0.022], ["P", "4e", 0.4127, 0.5336, 0.6686], ["O", "4e", 0.0527, 0.1701, 0.4672], ["O", "4e", 0.201, 0.6963, 0.9111], ["O", "4e", 0.2881, 0.6108, 0.5537], ["O", "4e", 0.2851, 0.0592, 0.7868], ["O", "4e", 0.2792, 0.6147, 0.7346], ["O", "4e", 0.3295, 0.1395, 0.1539], ["O", "4e", 0.4442, 0.6059, 0.097]], "relaxed_in": "r²SCAN+U (U = 1.7 eV on Mn)", "starting_structure": "a calculated one from the Materials Project"}, "values": {"has_imaginary_modes": false, "highest_frequency_cm-1": 1194, "optical_frequencies_at_gamma_cm-1": [58, 70, 80, 87, 87, 91, 95, 95, 97, 103, 105, 106, 111, 114, 119, 123, 124, 124, 131, 135, 135, 137, 144, 147, 150, 150, 155, 158, 158, 159, 161, 167, 171, 173, 184, 189, 195, 195, 197, 206, 213, 222, 222, 228, 228, 239, 251, 257, 263, 263, 267, 268, 284, 285, 285, 291, 293, 329, 333, 341, 347, 348, 352, 359, 359, 360, 361, 376, 381, 425, 426, 440, 441, 485, 485, 487, 489, 512, 520, 525, 526, 530, 537, 538, 541, 543, 549, 549, 569, 571, 575, 580, 581, 609, 614, 622, 624, 736, 739, 756, 757, 935, 935, 949, 956, 995, 997, 999, 1002, 1032, 1033, 1051, 1054, 1059, 1064, 1075, 1084, 1088, 1091, 1092, 1101, 1102, 1111, 1115, 1139, 1139, 1161, 1171, 1172], "highest_longitudinal_frequency_at_gamma_cm-1": 1194, "frequencies_at_zone_boundary_cm-1": {"q = (0, 0, 1/2)": [37, 37, 43, 43, 64, 64, 84, 84, 94, 94, 101, 101, 103, 103, 107, 107, 118, 118, 123, 123, 130, 130, 135, 135, 145, 145, 151, 151, 154, 154, 157, 157, 158, 158, 169, 169, 182, 182, 189, 189, 201, 201, 209, 209, 222, 222, 234, 234, 251, 251, 262, 262, 268, 268, 280, 280, 285, 285, 291, 291, 331, 331, 345, 345, 354, 354, 356, 356, 360, 360, 378, 378, 426, 426, 440, 440, 486, 486, 489, 489, 522, 522, 530, 530, 533, 533, 541, 541, 547, 547, 565, 565, 573, 573, 580, 580, 611, 611, 623, 623, 740, 740, 757, 757, 941, 941, 958, 958, 996, 996, 1003, 1003, 1038, 1038, 1053, 1053, 1061, 1061, 1084, 1084, 1089, 1089, 1095, 1095, 1111, 1111, 1139, 1139, 1160, 1160, 1173, 1173], "q = (0, 1/2, 0)": [53, 53, 63, 63, 73, 73, 87, 87, 94, 94, 97, 97, 100, 100, 111, 111, 122, 122, 126, 126, 128, 128, 134, 134, 144, 144, 149, 149, 155, 155, 158, 158, 161, 161, 174, 174, 177, 177, 186, 186, 193, 193, 210, 210, 213, 213, 236, 236, 244, 244, 258, 258, 264, 264, 277, 277, 286, 286, 287, 287, 340, 340, 344, 344, 352, 352, 358, 358, 368, 368, 376, 376, 435, 435, 437, 437, 485, 485, 494, 494, 515, 515, 525, 525, 538, 538, 546, 546, 553, 553, 562, 562, 572, 572, 579, 579, 614, 614, 618, 618, 742, 742, 756, 756, 931, 931, 974, 974, 995, 995, 1005, 1005, 1035, 1035, 1053, 1053, 1064, 1064, 1074, 1074, 1092, 1092, 1102, 1102, 1106, 1106, 1120, 1120, 1171, 1171, 1183, 1183], "q = (0, 1/2, 1/2)": [59, 59, 73, 73, 76, 76, 79, 79, 90, 90, 99, 99, 102, 102, 113, 113, 120, 120, 120, 120, 128, 128, 132, 132, 138, 138, 152, 152, 153, 153, 158, 158, 162, 162, 173, 173, 185, 185, 185, 185, 193, 193, 209, 209, 220, 220, 222, 222, 254, 254, 255, 255, 265, 265, 276, 276, 283, 283, 289, 289, 342, 342, 343, 343, 354, 354, 357, 357, 369, 369, 374, 374, 435, 435, 437, 437, 485, 485, 493, 493, 516, 516, 527, 527, 536, 536, 546, 546, 552, 552, 560, 560, 572, 572, 578, 578, 614, 614, 617, 617, 743, 743, 756, 756, 932, 932, 970, 970, 995, 995, 1004, 1004, 1038, 1038, 1053, 1053, 1065, 1065, 1073, 1073, 1093, 1093, 1095, 1095, 1111, 1111, 1120, 1120, 1174, 1174, 1180, 1180], "q = (1/2, 0, 0)": [76, 77, 78, 81, 90, 90, 91, 93, 97, 102, 103, 104, 110, 113, 114, 117, 117, 120, 123, 129, 131, 132, 134, 138, 143, 146, 148, 153, 154, 156, 156, 169, 169, 172, 173, 175, 186, 189, 190, 193, 200, 205, 206, 206, 214, 215, 218, 232, 232, 246, 252, 256, 258, 268, 270, 274, 290, 291, 292, 300, 329, 332, 345, 345, 348, 352, 352, 357, 364, 366, 378, 380, 436, 436, 436, 439, 482, 483, 483, 494, 514, 517, 520, 523, 532, 536, 537, 540, 549, 553, 557, 559, 578, 580, 581, 587, 610, 613, 617, 618, 743, 746, 746, 749, 930, 932, 935, 936, 997, 998, 999, 999, 1035, 1038, 1039, 1040, 1074, 1075, 1077, 1083, 1097, 1099, 1100, 1104, 1121, 1127, 1147, 1153, 1154, 1161, 1182, 1189], "q = (1/2, 0, 1/2)": [76, 76, 82, 82, 90, 90, 95, 95, 100, 100, 104, 104, 109, 109, 116, 116, 119, 119, 122, 122, 129, 129, 137, 137, 145, 145, 150, 150, 155, 155, 161, 161, 169, 169, 172, 172, 183, 183, 197, 197, 203, 203, 208, 208, 214, 214, 219, 219, 245, 245, 257, 257, 258, 258, 275, 275, 286, 286, 298, 298, 334, 334, 340, 340, 353, 353, 355, 355, 363, 363, 379, 379, 435, 435, 439, 439, 481, 481, 490, 490, 516, 516, 521, 521, 536, 536, 537, 537, 551, 551, 558, 558, 579, 579, 584, 584, 611, 611, 617, 617, 744, 744, 748, 748, 933, 933, 934, 934, 998, 998, 999, 999, 1037, 1037, 1040, 1040, 1075, 1075, 1080, 1080, 1098, 1098, 1104, 1104, 1120, 1120, 1149, 1149, 1161, 1161, 1185, 1185], "q = (1/2, 1/2, 1/2)": [82, 82, 88, 88, 91, 91, 95, 95, 103, 103, 108, 108, 111, 111, 117, 117, 122, 122, 130, 130, 132, 132, 140, 140, 143, 143, 153, 153, 154, 154, 160, 160, 170, 170, 175, 175, 180, 180, 185, 185, 198, 198, 202, 202, 217, 217, 218, 218, 244, 244, 253, 253, 263, 263, 272, 272, 286, 286, 293, 293, 341, 341, 342, 342, 354, 354, 356, 356, 364, 364, 374, 374, 437, 437, 440, 440, 484, 484, 489, 489, 519, 519, 520, 520, 535, 535, 538, 538, 551, 551, 563, 563, 580, 580, 581, 581, 610, 610, 611, 611, 746, 746, 747, 747, 933, 933, 938, 938, 996, 996, 999, 999, 1037, 1037, 1040, 1040, 1076, 1076, 1078, 1078, 1097, 1097, 1102, 1102, 1138, 1138, 1147, 1147, 1159, 1159, 1177, 1177], "q = (1/2, 1/2, 0)": [82, 82, 85, 85, 94, 94, 96, 96, 102, 102, 103, 103, 110, 110, 120, 120, 122, 122, 125, 125, 131, 131, 140, 140, 149, 149, 151, 151, 159, 159, 162, 162, 168, 168, 173, 173, 179, 179, 185, 185, 199, 199, 206, 206, 209, 209, 225, 225, 245, 245, 250, 250, 265, 265, 271, 271, 284, 284, 295, 295, 340, 340, 342, 342, 350, 350, 357, 357, 367, 367, 374, 374, 437, 437, 440, 440, 482, 482, 491, 491, 518, 518, 520, 520, 534, 534, 540, 540, 550, 550, 565, 565, 578, 578, 582, 582, 610, 610, 611, 611, 746, 746, 747, 747, 932, 932, 939, 939, 996, 996, 999, 999, 1037, 1037, 1041, 1041, 1074, 1074, 1081, 1081, 1094, 1094, 1105, 1105, 1135, 1135, 1148, 1148, 1158, 1158, 1177, 1177]}, "dispersion_cm-1": {"(ζ, 0, 0)": {"ζ = 0": [0, 0, 0, 58, 70, 80, 87, 87, 91, 95, 95, 97, 103, 105, 106, 111, 114, "…", 1139, 1161, 1163, 1171, 1191], "ζ = 1/4*": [49, 55, 63, 72, 82, 88, 92, 94, 96, 98, 99, 107, 108, 108, 112, "…", 1145, 1156, 1166, 1173, 1188], "ζ = 1/2": [76, 77, 78, 81, 90, 90, 91, 93, 97, 102, 103, 104, 109, 113, 114, "…", 1153, 1154, 1161, 1182, 1189]}, "(0, ζ, 0)": {"ζ = 0": [0, 0, 0, 58, 70, 80, 87, 87, 91, 95, 95, 97, 103, 105, 110, 111, 114, "…", 1139, 1155, 1171, 1172, 1188], "ζ = 1/4*": [28, 34, 55, 66, 75, 76, 77, 83, 89, 93, 98, 99, 104, 107, 108, "…", 1128, 1164, 1171, 1176, 1187], "ζ = 1/2": [53, 53, 63, 63, 73, 73, 87, 87, 94, 94, 97, 97, 100, 100, 111, 111, 122, 122, 126, 126, 128, 128, 134, 134, 144, 144, 149, 149, 155, 155, "…", 1102, 1102, 1106, 1106, 1120, 1120, 1171, 1171, 1183, 1183]}, "(0, 0, ζ)": {"ζ = 0": [0, 0, 0, 58, 70, 80, 87, 89, 91, 95, 95, 98, 103, 105, 106, 111, 114, "…", 1139, 1156, 1161, 1171, 1174], "ζ = 1/4*": [19, 22, 34, 52, 61, 82, 86, 88, 90, 94, 97, 100, 102, 105, 105, "…", 1139, 1158, 1161, 1171, 1173], "ζ = 1/2": [37, 37, 43, 43, 64, 64, 84, 84, 94, 94, 101, 101, 103, 103, 107, 107, 118, 118, 123, 123, 129, 129, 135, 135, 145, 145, 151, 151, 154, 154, "…", 1095, 1095, 1111, 1111, 1139, 1139, 1160, 1160, 1173, 1173]}}, "density_of_states": {"bin_width_cm-1": 100, "percent_of_modes": [8, 24, 14, 9, 6, 12, 3, 3, 0, 5, 9, 7]}, "mean_frequency_cm-1": 470, "mean_frequency_by_element_cm-1": {"Sr": 130, "Mn": 191, "P": 642, "O": 509}, "debye_temperature_of_the_mean_frequency_K": 901, "widest_gap_cm-1": 173, "branch_groups": [{"branches": 60, "range_cm-1": [0, 309], "kinetic_energy_percent": {"O": 50, "Sr": 20, "Mn": 19, "P": 11}}, {"branches": 12, "range_cm-1": [329, 381], "kinetic_energy_percent": {"O": 84, "P": 12}}, {"branches": 4, "range_cm-1": [425, 441], "kinetic_energy_percent": {"O": 94}}, {"branches": 4, "range_cm-1": [481, 497], "kinetic_energy_percent": {"O": 91}}, {"branches": 16, "range_cm-1": [512, 587], "kinetic_energy_percent": {"O": 75, "P": 24}}, {"branches": 4, "range_cm-1": [609, 625], "kinetic_energy_percent": {"O": 77, "P": 22}}, {"branches": 4, "range_cm-1": [736, 757], "kinetic_energy_percent": {"O": 54, "P": 46}}, {"branches": 4, "range_cm-1": [930, 981], "kinetic_energy_percent": {"O": 78, "P": 22}}, {"branches": 4, "range_cm-1": [995, 1009], "kinetic_energy_percent": {"O": 97}}, {"branches": 20, "range_cm-1": [1032, 1194], "kinetic_energy_percent": {"O": 61, "P": 39}}], "zero_point_energy_meV_per_atom": 87.4, "vibrational_free_energy_meV_per_atom": {"50 K": 87, "100 K": 86, "200 K": 77, "298 K": 61, "600 K": -19, "1000 K": -177}, "vibrational_entropy_J_per_K_mol_atoms": {"50 K": 1.3, "100 K": 5.0, "200 K": 12.3, "298 K": 18.3, "600 K": 31.8, "1000 K": 43.4}, "isochoric_heat_capacity_J_per_K_mol_atoms": {"50 K": 3.1, "100 K": 7.7, "200 K": 13.3, "298 K": 16.7, "600 K": 21.7, "1000 K": 23.6}, "isochoric_specific_heat_at_298_K_J_per_g_K": 0.581, "mean_on_site_force_constant_N_per_m": {"Sr": 103, "Mn": 151, "P": 1024, "O": 352}, "rms_displacement_along_one_axis_at_298_K_Å": {"Sr": 0.089, "Mn": 0.09, "P": 0.076, "O": 0.102}, "rms_displacement_along_one_axis_at_0_K_Å": {"Sr": 0.041, "Mn": 0.046, "P": 0.041, "O": 0.06}, "rms_displacement_by_axis_at_298_K_Å": {"Sr": {"a": 0.081, "b": 0.089, "c": 0.095}, "Mn": {"a": 0.092, "b": 0.083, "c": 0.102}, "P": {"a": 0.075, "b": 0.076, "c": 0.078}, "O": {"a": 0.102, "b": 0.1, "c": 0.106}}}, "ground_state": {"method": "r²SCAN+U", "program": "dft", "energy_above_hull_meV_per_atom": 0, "magnetic_order": "antiferromagnetic"}, "notes_on_the_results": {"notes": ["The zone's boundary is listed only where a wave doubles the cell. The softest mode there has 33% of its kinetic energy on O, 33% on Sr, 18% on P and 16% on Mn, and moves the atoms mostly along b.", "The forces are those of its calculated antiferromagnetic order at 0 K."]}, "run_times": {"this_property": ["r²SCAN+U single point, 299 runs (spin-polarised): from 38 s (88 atoms, 16 k-points) to 9.7 min (176 atoms, 8 k-points) on 16 vCPUs, summing to 17 h.", "PBEsol+U single point, 2 runs (88 atoms, spin-polarised): 20 s (12 k-points) and 54 s (36 k-points) on 16 vCPUs.", "PBEsol+U relaxation (88 atoms, 12 k-points, spin-polarised, 7 steps): 64 s on 16 vCPUs (Intel Xeon).", "PBEsol+U single point with band energies, 2 runs (88 atoms, 36 k-points, spin-polarised): 1.7 min (bands at 21 k-points) and 3.0 min (bands at 56 k-points) on 16 vCPUs (Intel Xeon).", "PBEsol+U DFPT permittivity and Born charges with their ground state (88 atoms, 12 k-points, further k-points of its own for the field's response, spin-polarised): 8.3 min on 16 vCPUs (Intel Xeon).", "phonopy, phonon spectrum and thermal properties from given force constants (44 atoms): 15 s on 4 vCPUs (AMD EPYC).", "phonopy, phonon density of states from given force constants (44 atoms): 5 s on 4 vCPUs (AMD EPYC).", "phonopy, phonon dispersion from given force constants (44 atoms): 2 s on 4 vCPUs (AMD EPYC).", "Together these used 276 vCPU-hours."]}}